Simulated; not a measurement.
{"formula": "RbMo(SO4)2", "space_group": "P-3", "property": "phonon spectrum", "method": {"name": "harmonic phonons by finite displacements in r²SCAN+U", "program": "The DFT code for the forces and phonopy 4.13 for the interpolation, with our own scripts for the force constants and sums", "known_error": "In our tests of r²SCAN on magnetic insulators, mostly with a U, the highest optical frequency at Γ, without any longitudinal shift, was typically 1% from the measured one and at worst 35% (17 crystals), and the entropy, which lacks the spins' part, up to 22% too low (4)."}, "notes": ["The force constants are from frozen waves at 4 distinct wavevectors, on a superlattice that is at least 9 Å across.", "The LO–TO splitting is from Born charges and ε∞ found by perturbation theory with PBEsol+U, on the crystal as relaxed in PBEsol+U, with a U of 4.38 eV on Mo, so the longitudinal modes and the highest frequency are less sure than the rest.", "On a superlattice under 10 Å across the displacements may be off by 5% or more, since it has few of the long waves on which they rest.", "The sums over the modes are given whether or not the crystal survives to each temperature, and leave out anharmonicity, thermal expansion and the spins' part.", "An instability between the calculated wavevectors could be missed, as could a weak one to a uniform strain.", "The Debye temperature is that of a Debye spectrum with the same mean frequency, and can lie far from the usual one, which rests on the sound waves.", "The dispersion's lines are in the reciprocal axes of the conventional cell, and run from Γ up to the wave that doubles the primitive cell. A point with * is interpolated, which is least sure for the lowest branches, and can make a real mode imaginary. At ζ = 0 the longitudinal modes have their shift for that direction. On a superlattice under 10 Å across, a low mode with * can be off by half or more, as one was in our test of HfVGe.", "The remaining notes are on the crystal's structure and ground state.", "The gap in r²SCAN+U may be too narrow, but a U on Mo or W can also open a gap in a crystal that is really a metal.", "r²SCAN+U can choose the wrong magnetic order, or give one to a crystal that really has none."], "caution": "The crystal's structure or ground state is in some doubt; see the notes after the results.", "structure": {"cell": {"a": 4.916, "c": 8.477}, "sites": [["Rb", "1a", 0, 0, 0], ["Mo", "1b", 0, 0, 0.5], ["S", "2d", "1/3", "2/3", 0.2878], ["O", "2d", "1/3", "2/3", 0.1168], ["O", "6g", 0.0636, 0.3686, 0.3476]], "relaxed_in": "r²SCAN+U (U = 2.7 eV on Mo)", "starting_structure": "a calculated one from the Alexandria database"}, "values": {"has_imaginary_modes": false, "highest_frequency_cm-1": 1283, "optical_frequencies_at_gamma_cm-1": [65, 65, 74, 95, 95, 124, 124, 158, 196, 204, 204, 272, 272, 321, 381, 449, 449, 449, 449, 570, 577, 644, 644, 647, 647, 1009, 1026, 1027, 1027, 1061, 1061, 1203, 1283], "frequencies_at_zone_boundary_cm-1": {"A": [36, 36, 43, 54, 54, 81, 98, 98, 124, 124, 160, 200, 200, 202, 273, 273, 321, 396, 448, 448, 449, 449, 577, 582, 644, 644, 647, 647, 1021, 1026, 1027, 1027, 1061, 1061, 1282, 1283], "M": [48, 60, 75, 89, 101, 102, 109, 128, 133, 134, 172, 183, 200, 221, 256, 264, 300, 364, 442, 448, 450, 455, 567, 572, 644, 655, 656, 662, 1010, 1016, 1043, 1059, 1066, 1180, 1220, 1223], "L": [55, 63, 75, 85, 95, 102, 109, 127, 132, 136, 173, 184, 203, 216, 255, 265, 301, 362, 442, 447, 449, 459, 567, 572, 644, 653, 656, 663, 1009, 1016, 1043, 1060, 1066, 1172, 1217, 1229]}, "dispersion_cm-1": {"(ζ, 0, 0)": {"ζ = 0": [0, 0, 0, 65, 69, 74, 95, 95, 124, 128, 158, 196, 204, 204, 272, 311, 321, 381, 449, 449, 449, 455, 570, 577, 644, 644, 647, 655, 1009, 1026, 1027, 1061, 1061, 1156, 1203, 1283], "ζ = 1/4*": [43, 49, 62, 72, 78, 94, 105, 116, 128, 131, 156, 180, 207, 225, 259, 272, 337, 359, 446, 448, 450, 454, 565, 575, 641, 649, 657, 659, 1006, 1016, 1039, 1059, 1070, 1169, 1207, 1258], "ζ = 1/2": [48, 60, 75, 89, 101, 102, 109, 128, 133, 134, 172, 183, 200, 221, 256, 264, 300, 364, 442, 448, 450, 455, 567, 572, 644, 655, 656, 662, 1010, 1016, 1043, 1059, 1066, 1180, 1220, 1223]}, "(ζ, ζ, 0)": {"ζ = 0": [0, 0, 0, 65, 69, 74, 95, 95, 124, 128, 158, 196, 204, 204, 272, 311, 321, 381, 449, 449, 449, 455, 570, 577, 644, 644, 647, 655, 1009, 1026, 1027, 1061, 1061, 1156, 1203, 1283], "ζ = 1/3*": [45, 76, 76, 85, 107, 107, 126, 126, 138, 153, 159, 159, 219, 219, 226, 266, 335, 335, 445, 447, 447, 453, 569, 569, 644, 655, 660, 660, 1010, 1010, 1048, 1071, 1071, 1171, 1218, 1218], "ζ = 1/2": [48, 60, 75, 89, 101, 102, 109, 128, 133, 134, 172, 183, 200, 221, 256, 264, 300, 364, 442, 448, 450, 455, 567, 572, 644, 655, 656, 662, 1010, 1016, 1043, 1059, 1066, 1180, 1220, 1223]}, "(0, 0, ζ)": {"ζ = 0": [0, 0, 0, 65, 65, 95, 95, 97, 124, 124, 158, 201, 204, 204, 272, 272, 321, 395, 449, 449, 449, 449, 577, 581, 644, 644, 647, 647, 1021, 1026, 1027, 1027, 1061, 1061, 1278, 1283], "ζ = 1/4*": [23, 23, 28, 61, 61, 90, 97, 97, 124, 124, 159, 202, 202, 202, 272, 272, 321, 395, 449, 449, 449, 449, 577, 582, 644, 644, 647, 647, 1021, 1026, 1027, 1027, 1061, 1061, 1280, 1283], "ζ = 1/2": [36, 36, 43, 54, 54, 81, 98, 98, 124, 124, 160, 200, 200, 202, 273, 273, 321, 396, 448, 448, 449, 449, 577, 582, 644, 644, 647, 647, 1021, 1026, 1027, 1027, 1061, 1061, 1282, 1283]}}, "density_of_states": {"bin_width_cm-1": 100, "percent_of_modes": [14, 19, 11, 6, 11, 6, 11, 0, 0, 0, 14, 3, 6]}, "mean_frequency_cm-1": 480, "mean_frequency_by_element_cm-1": {"Rb": 71, "Mo": 221, "S": 689, "O": 511}, "debye_temperature_of_the_mean_frequency_K": 920, "widest_gap_cm-1": 337, "branch_groups": [{"branches": 18, "range_cm-1": [0, 396], "kinetic_energy_percent": {"O": 57, "Rb": 17, "Mo": 16, "S": 11}}, {"branches": 4, "range_cm-1": [442, 459], "kinetic_energy_percent": {"O": 97}}, {"branches": 2, "range_cm-1": [565, 582], "kinetic_energy_percent": {"O": 79, "S": 21}}, {"branches": 4, "range_cm-1": [639, 668], "kinetic_energy_percent": {"O": 73, "S": 25}}, {"branches": 6, "range_cm-1": [1005, 1180], "kinetic_energy_percent": {"O": 72, "S": 28}}, {"branches": 2, "range_cm-1": [1203, 1283], "kinetic_energy_percent": {"O": 57, "S": 43}}], "zero_point_energy_meV_per_atom": 89.2, "vibrational_free_energy_meV_per_atom": {"50 K": 89, "100 K": 86, "200 K": 75, "298 K": 58, "600 K": -28, "1000 K": -193}, "vibrational_entropy_J_per_K_mol_atoms": {"50 K": 2.5, "100 K": 6.8, "200 K": 14.3, "298 K": 20.2, "600 K": 33.6, "1000 K": 45.1}, "isochoric_heat_capacity_J_per_K_mol_atoms": {"50 K": 4.4, "100 K": 8.4, "200 K": 13.3, "298 K": 16.5, "600 K": 21.4, "1000 K": 23.5}, "isochoric_specific_heat_at_298_K_J_per_g_K": 0.529, "mean_on_site_force_constant_N_per_m": {"Rb": 29, "Mo": 376, "S": 1233, "O": 370}, "rms_displacement_along_one_axis_at_298_K_Å": {"Rb": 0.148, "Mo": 0.086, "S": 0.091, "O": 0.125}, "rms_displacement_along_one_axis_at_0_K_Å": {"Rb": 0.055, "Mo": 0.036, "S": 0.043, "O": 0.065}, "rms_displacement_by_axis_at_298_K_Å": {"Rb": {"c": 0.165, "perpendicular to c": 0.138}, "Mo": {"c": 0.098, "perpendicular to c": 0.079}, "S": {"c": 0.101, "perpendicular to c": 0.086}, "O": {"c": 0.14, "perpendicular to c": 0.118}}}, "ground_state": {"method": "r²SCAN+U", "program": "dft", "energy_above_hull_meV_per_atom": 0, "magnetic_order": "ferromagnetic", "kind_of_order_is_decided_in_this_method": false}, "notes_on_the_results": {"notes": ["The optical frequencies at Γ are without the shift of the longitudinal modes, which takes none above the highest.", "The zone's boundary is listed only where a wave doubles the cell. The softest mode there has 45% of its kinetic energy on O, 34% on Mo and 20% on S, and moves the atoms mostly perpendicular to c. O moves furthest.", "The forces are those of its calculated ferromagnetic order at 0 K.", "The remaining notes are on the crystal's structure and ground state.", "The magnetic order is undecided, since the lowest states are too close to rank with confidence."]}, "run_times": {"this_property": ["r²SCAN+U single point, 15 runs (12 atoms, 72 k-points, spin-polarised): 21 to 68 s each on 4 vCPUs (Intel Xeon), summing to 12 min.", "r²SCAN+U single point, 45 runs (24 atoms, 36 k-points, spin-polarised): 13 to 32 s each on 16 vCPUs, summing to 16 min.", "PBEsol+U single point, 2 runs (12 atoms, spin-polarised): 8 s (75 k-points) and 18 s (243 k-points) on 4 vCPUs (Intel Xeon).", "PBEsol+U relaxation (12 atoms, 75 k-points, spin-polarised, 6 steps): 10 s on 16 vCPUs (Intel Xeon).", "PBEsol+U single point with band energies, 3 runs (12 atoms, 243 k-points, spin-polarised): from 8 s (bands at 98 k-points) to 16 s (bands at 83 k-points) on 16 vCPUs, summing to 34 s.", "PBEsol+U DFPT permittivity and Born charges with their ground state (12 atoms, 75 k-points, further k-points of its own for the field's response, spin-polarised): 17 s on 16 vCPUs (Intel Xeon).", "phonopy, phonon spectrum and thermal properties from given force constants (12 atoms): 15 s on 4 vCPUs (Intel Xeon).", "phonopy, phonon density of states from given force constants (12 atoms): 7 s on 4 vCPUs (Intel Xeon).", "phonopy, phonon dispersion from given force constants (12 atoms): 1 s on 4 vCPUs (Intel Xeon).", "Together these used 5.4 vCPU-hours."]}}